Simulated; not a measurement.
{"formula": "NbH10C4OS2Cl3", "space_group": "P1", "property": "orbital make-up of the electronic states", "method": {"name": "r²SCAN+rVV10, with Löwdin's projections of the states", "program": "our DFT code", "known_error": "In our tests on 61 crystals, our DFT code and VASP agreed within 0.05 eV on a centre and 1 point on a share nine times in ten, but another choice of orbitals often changes a share by 10 to 60% of itself, and typically moves a centre by 0.1 eV, or by 0.3 for an early metal's d and 0.7 for a metal's p."}, "notes": ["Our DFT code projects the states on free atoms' orbitals, made orthogonal by Löwdin's method, and our own script averages over energy, so counts and shares are approximate.", "A shell's centre is the mean energy of the middle 80% of its filled states, over all its element's atoms, and its marks are the means around their 10% and 90% points. Its count includes its share of the bonds, so a formally empty shell has one too.", "Energies are from the valence-band top, and states are counted down to −12 eV. A shell may have gaps between its marks, so its centre is a mean and needn't be a level. Weight in a distant band can pull a mark far out, and the centre too.", "The shares of the highest filled and the lowest empty state are means over any states that are degenerate with them. Those within 0.3 eV can differ, since a flatter band nearby can outweigh that state.", "The rest of the states lies in shells that aren't named, such as most elements' outer s, or in no orbital, as between the atoms. Most metals' empty p shells aren't projected on, so their neighbours' counts and shares take in part of that weight.", "The remaining notes are on the crystal's structure and ground state.", "In a crystal of molecules, the gap in r²SCAN+rVV10 was typically 35 to 45% narrower than by G₀W₀ in our tests."], "caution": "Some of these results are doubtful; see the notes after them.", "structure": {"cell": {"a": 6.739, "b": 6.919, "c": 7.175, "alpha": 109.03, "beta": 98.81, "gamma": 113.83}, "sites": [["Nb", "1a", 0.0095, -0.0006, 0.0018], ["H", "1a", 0.1323, 0.0279, 0.5479], ["H", "1a", 0.2254, 0.8199, 0.551], ["H", "1a", 0.2152, 0.5188, 0.9097], ["H", "1a", 0.3535, 0.6584, 0.7624], ["H", "1a", 0.3883, 0.0555, 0.492], ["H", "1a", 0.4259, 0.4587, 0.8167], ["H", "1a", 0.4852, 0.577, 0.271], ["H", "1a", 0.6899, 0.4353, 0.0376], ["H", "1a", 0.7439, 0.8376, 0.4278], ["H", "1a", 0.8013, 0.482, 0.296], ["C", "1a", 0.2162, 0.9324, 0.4774], ["C", "1a", 0.375, 0.5909, 0.8771], ["C", "1a", 0.6502, 0.6984, 0.2697], ["C", "1a", 0.7794, 0.569, 0.198], ["O", "1a", 0.2776, 0.1001, 0.9802], ["S", "1a", 0.065, 0.7516, 0.2024], ["S", "1a", 0.5957, 0.8378, 0.1091], ["Cl", "1a", 0.109, 0.2961, 0.3386], ["Cl", "1a", 0.8166, 0.1261, 0.8105], ["Cl", "1a", 0.8291, 0.6146, 0.7278]], "relaxed_in": "r²SCAN+rVV10", "starting_structure": "a calculated one from the Materials Cloud three-dimensional crystals database, as copied in the data set Massive Atomic Diversity"}, "values": {"filled_shells": {"Nb 4d": {"electrons_per_atom": 3.0, "centre_eV": -3.43, "lower_mark_eV": -4.4, "upper_mark_eV": -2.5}, "H 1s": {"electrons_per_atom": 0.7, "centre_eV": -5.26, "lower_mark_eV": -10.4, "upper_mark_eV": -2.3}, "C 2p": {"electrons_per_atom": 3.2, "centre_eV": -4.71, "lower_mark_eV": -7.5, "upper_mark_eV": -2.4}, "O 2p": {"electrons_per_atom": 4.5, "centre_eV": -2.9, "lower_mark_eV": -3.8, "upper_mark_eV": -1.4}, "S 3p": {"electrons_per_atom": 3.9, "centre_eV": -2.54, "lower_mark_eV": -6.4, "upper_mark_eV": -0.1}, "Cl 3p": {"electrons_per_atom": 5.4, "centre_eV": -2.27, "lower_mark_eV": -3.8, "upper_mark_eV": -1.3}}, "shares_within_0.3_eV_of_the_valence_band_top_percent": {"S 3p": 73, "H 1s": 6, "O 2p": 6, "C 2p": 5, "Cl 3p": 5, "Nb 4d": 2, "the rest": 3}, "shares_within_0.3_eV_of_the_conduction_band_bottom_percent": {"Nb 4d": 72, "Cl 3p": 23, "C 2p": 1, "H 1s": 1, "the rest": 4}, "shares_of_the_highest_filled_state_percent": {"S 3p": 72, "Cl 3p": 7, "O 2p": 7, "H 1s": 6, "C 2p": 5, "Nb 4d": 1, "the rest": 2}, "shares_of_the_lowest_empty_state_percent": {"Nb 4d": 72, "Cl 3p": 23, "H 1s": 1, "C 2p": 1, "the rest": 4}}, "ground_state": {"method": "r²SCAN+rVV10", "program": "our DFT code", "energy_above_hull_meV_per_atom": 48, "magnetic_order": "none"}, "notes_on_the_results": {"notes": ["What a shell has below the lowest energy that is counted, as in the 2s bands of N, O and F, is left out, so its count can be short. That limit may run through a band here, so the marks and centres of H 1s may depend on it."]}, "run_times": {"this_property": ["Our DFT code, r²SCAN+rVV10 single point with density of states (21 atoms, 100 k-points, 900-point k-mesh for the density of states): 98 s on 16 vCPUs (AMD EPYC)."]}}